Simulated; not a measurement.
{"formula": "DyAl3", "space_group": "P6_3/mmc", "property": "electron–phonon coupling and superconductivity", "method": {"name": "Harmonic phonons and their coupling to the electrons by linear response in r²SCAN, without spin–orbit coupling, and then the isotropic Eliashberg equations, with an assumed μ* of 0.13, the conventional value (arXiv:cond-mat/9604124), which we take at the phonons' root mean square energy", "program": "our DFT code", "known_error": "In our tests on 39 superconductors it gave 0.3 to 5.5 times the measured transition temperature, and typically 1.3 times, on 20 its λ was typically 1.5 times the value inferred from experiment, and a few metals that hardly superconduct, or don't, got transitions of up to 12 K, but no crystal in those tests has 4f moments."}, "notes": ["The mesh of phonons stands for a supercell 12 Å wide. The electrons' smearing of 0.4 eV, with which the phonons were calculated, can hide a weak charge-density wave. For the sums over the Fermi surface, the phonons and their coupling were interpolated onto a much denser mesh.", "The 4f moments of Dy, which would break the pairs and could remove any transition, are left out.", "A transition temperature of zero means that none was found down to 0.1 K.", "The remaining notes are on the crystal's structure and ground state.", "Dy is calculated as trivalent, with its 4f electrons held in the core, so their moment and levels are left out. Its PAW file is pslibrary's, regenerated with an added f projector that was set by agreement with VASP."], "structure": {"cell": {"a": 6.084, "c": 9.511}, "sites": [["Dy", "2a", 0, 0, 0], ["Dy", "2c", "1/3", "2/3", 0.25], ["Al", "6g", 0.5, 0, 0], ["Al", "6h", 0.8167, 0.6334, 0.25]], "relaxed_in": "r²SCAN", "starting_structure": "a calculated one from the Materials Project"}, "values": {"electron_phonon_coupling_lambda": 0.23, "lambda_by_the_element_that_moves": {"Dy": 0.07, "Al": 0.16}, "three_lowest_branches_share_of_lambda_percent": 11, "most_strongly_coupled_share_of_the_zone_that_gives_half_of_lambda_percent": 46, "superconducting_temperature_without_4f_moments_K": 0.0, "superconducting_temperature_at_other_mu_star_without_4f_moments_K": {"0.10": 0, "0.16": 0}, "superconducting_temperature_anisotropic_without_4f_moments_K": 0.0, "sommerfeld_coefficient_with_phonon_enhancement_mJ_per_K2_per_mol_of_formula_units": 2.7, "states_of_both_spins_at_fermi_level_per_eV_per_atom": 0.23, "plasma_energy_eV": 4.5, "root_mean_square_fermi_speed_1e6_m_per_s": 0.8, "coupling_weighted_logarithmic_mean_phonon_energy_meV": 22, "coupling_weighted_root_mean_square_phonon_energy_meV": 26, "lambda_times_mean_square_phonon_energy_meV2": 160, "phonon_energy_below_which_half_of_lambda_lies_meV": 25, "highest_phonon_energy_meV": 38}, "ground_state": {"method": "r²SCAN", "program": "our DFT code", "energy_above_hull_meV_per_atom": 6, "magnetic_order_without_4f_moments": "none"}, "notes_on_the_results": {"notes": ["With an eighth of the points on the mesh for the Fermi surface, λ comes out within 1%. The full mesh's density of states is within 3% of the converged one. The phonons' own mesh wasn't refined.", "The remaining notes are on the crystal's structure and ground state.", "The crystal lies 6 meV per atom above another structure of this formula, one from the Materials Project in space group P6_3/mmc too but with its atoms arranged differently."]}, "run_times": {"this_property": ["Our DFT code, r²SCAN single point, 2 runs (16 atoms): 7 s (48 k-points) and 18 s (384 k-points) on 4 vCPUs (Intel Xeon).", "Our DFT code, r²SCAN relaxation (16 atoms, 144 k-points, 2 steps): 17 s on 16 vCPUs (Intel Xeon).", "Our DFT code, r²SCAN DFPT electron–phonon coupling with its ground state, Boltzmann resistivity and Eliashberg equations (16 atoms, 6×6×6 k-mesh, 2×2×2 q-mesh, 14×14×14 fine k- and q-mesh): 20 min on 60 vCPUs (Intel Xeon).", "Together these used 20 vCPU-hours."]}}